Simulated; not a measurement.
{"material": "amorphous SiO₂/largely crystalline HfO₂ with an oxide layer of Pa", "family": "dipole layers between amorphous silica and largely crystalline hafnia", "design": {"dopant": "Pa", "codopant": null, "share": 50}, "added_cations_1e14_per_cm2": {"Pa": 7.26}, "method": "Learned potentials made this structure. NEP89 quenched the two films, and PET-MAD relaxed them, and then, with every mass set to 25 u, melted the middle of the stack at 5000 K, held it at 3200 K for 4.5 ps, cooled it to 1400 K in 9 ps and then to 100 K, and relaxed it. r²SCAN at 500 eV (PAW, Γ point, dipole correction) then relaxed it for up to 12 steps, towards 0.12 eV/Å. Atoms tagged 0 stayed where the potentials put them, and those tagged 2 moved as one body. The undoped stacks' and crystalline oxides' values were calculated beforehand in the DFT code, with the same PAW files. A threshold shift is the vacuum step of a blank, which is the same stack with a layer of HfO₂, less this stack's.", "check_against_measurements": "This method missed its check: for six elements, differences between mean shifts were 0.32 V off, where 0.25 was allowed and predicting no change gives 0.44. That supports a large change's direction, and not its size. The other quantities are unchecked. No measured shift was compared for Pa.", "limits": "There is no silicon channel, gate metal or fixed charge, and the layer was put at the interface by hand. The potentials have no explicit long-range electrostatics. PET-MAD's energies favour large dipoles more than r²SCAN's do, so it probably exaggerates differences between layers. The slab's free faces can set its gap. The melt's height is fixed by an assumed volume for each oxide, which the added thickness mostly repeats.", "note": "This is one small glass. Its step scatters from glass to glass by 0.6 to 1.2 V, depending on the layer, so only the mean of many is a prediction. A state's shares are as the DFT code divides it among the atoms, and another division would give other shares.", "zero_of_the_shifts": "The blank only adds HfO₂ to HfO₂, which should shift nothing, yet its vacuum step lies 0.26 ± 0.05 V from that of the stack with no layer, for an unknown cause. So the zero of these shifts is unsure by about that much, and those from the blank were mostly more negative than the measured ones.", "threshold_shift_of_all_cells_V": {"mean": -0.263, "standard_error": 0.056, "cells": 127, "mean_from_the_stack_with_no_layer": 0.001}, "r2SCAN": {"vacuum_step_hafnia_less_silica_eV": -0.395, "slab_gap_eV": 2.405, "highest_filled_state_shares": {"O": 0.95, "Si": 0.0, "Hf": 0.05, "Pa": 0.0}, "lowest_empty_state_shares": {"O": 0.11, "Si": 0.0, "Hf": 0.01, "Pa": 0.88}, "threshold_shift_V": -0.621, "largest_force_left_eV_per_angstrom": 0.377, "dopants": {"Pa": {"effective_coordination_number": 5.37, "oxygen_bond_angstrom": 2.181, "share_of_its_oxygens_on_Si": 0.38, "share_of_its_oxygens_on_Hf": 0.41}}, "Si_O_Si_bridges": 41, "oxygens_on_one_Si": 14, "O_O_bonds": 0}, "structure_from_the_learned_potentials": {"cell_angstrom": [10.5, 10.5, 30.0], "elements": "O Si O O O Si Si Si Si O O Si O O O O Si O O O O O O Si O Si O O O O O Si O O O O Si O O Si O O Si O Si Si O O O Si Si Si Si O Si Si O Si O O O Si Si O O O O O O O O O O Hf O O O Hf Hf Hf O O O Hf O O O O Hf Hf Hf Hf O Hf Hf O O O O O Hf Hf O O O Hf Hf Hf O O O O O O O Hf O O O O O O O Hf O O Hf Hf Hf O O Hf O O O O Hf O O O O O O Hf O O O O O O O O O O Pa O Pa Pa O O O O Pa O Pa Pa Pa O Pa O O O", "tags": "1001110111111100000110001101011101111010101110000101000111010000011100012222111221212111111121221122212122212222111211122112121221112211221122121111111111111111111111111111", "positions_angstrom": [[6.769, 0.02, 11.888], [4.524, 10.298, 5.977], [1.972, 4.996, 6.523], [2.99, 10.438, 9.764], [4.236, 4.838, 11.106], [10.329, 6.107, 14.29], [3.104, 3.962, 7.093], [8.709, 8.161, 13.335], [5.166, 10.276, 11.527], [8.015, 4.038, 12.883], [7.345, 5.435, 10.694], [1.095, 2.46, 11.001], [1.678, 9.982, 12.118], [7.253, 7.473, 16.862], [4.598, 0.019, 7.615], [3.506, 0.895, 5.314], [0.924, 6.164, 6.988], [7.426, 4.479, 6.37], [9.435, 8.549, 8.687], [9.004, 9.221, 12.151], [1.199, 6.044, 15.112], [1.912, 10.171, 6.918], [0.801, 6.593, 8.557], [9.848, 1.529, 6.321], [4.227, 3.609, 13.41], [0.325, 5.278, 11.279], [3.828, 8.836, 5.753], [8.816, 1.385, 12.32], [4.62, 3.964, 6.426], [1.847, 5.469, 10.766], [9.146, 5.466, 15.218], [0.01, 7.629, 9.507], [3.237, 8.404, 8.271], [2.628, 8.838, 14.892], [10.486, 3.695, 10.879], [4.373, 9.599, 12.725], [6.644, 8.412, 15.633], [7.57, 10.186, 7.57], [3.489, 1.41, 15.238], [2.565, 8.672, 6.797], [0.703, 1.044, 10.309], [9.697, 3.078, 6.728], [7.391, 5.45, 12.319], [7.796, 8.745, 14.52], [4.312, 5.107, 12.741], [2.15, 1.126, 6.197], [9.974, 0.565, 7.634], [9.91, 5.659, 6.604], [6.497, 2.114, 6.957], [2.989, 4.482, 10.143], [7.138, 0.727, 6.387], [8.364, 0.051, 11.523], [8.919, 4.444, 7.076], [8.658, 4.427, 8.694], [4.135, 9.626, 8.9], [7.322, 4.228, 9.626], [5.251, 9.469, 10.069], [1.594, 10.177, 10.523], [6.092, 4.233, 8.572], [2.464, 2.969, 10.332], [2.488, 2.455, 7.092], [8.942, 10.105, 8.452], [6.124, 3.7, 7.029], [1.508, 7.546, 6.314], [8.492, 1.073, 5.542], [7.075, 2.88, 10.506], [8.604, 0.148, 9.939], [10.019, 6.58, 10.679], [3.309, 4.565, 8.558], [6.03, 0.002, 5.441], [0.724, 1.404, 5.464], [3.434, 6.173, 13.513], [3.752, 2.712, 22.868], [5.502, 3.828, 23.15], [0.255, 5.238, 22.668], [5.495, 5.199, 24.619], [2.454, 6.781, 20.022], [7.371, 0.281, 20.611], [7.08, 5.436, 20.532], [7.254, 1.245, 24.259], [7.252, 10.488, 22.677], [6.874, 4.579, 18.707], [2.001, 10.449, 24.631], [5.443, 2.814, 19.29], [7.249, 7.962, 22.86], [5.284, 6.584, 20.33], [1.949, 1.303, 20.811], [0.247, 1.448, 18.923], [0.814, 0.863, 16.925], [3.762, 0.253, 20.621], [2.267, 8.305, 18.785], [2.094, 2.751, 19.392], [3.74, 5.239, 22.668], [9.228, 2.926, 19.395], [9.005, 3.827, 23.152], [8.998, 5.202, 24.62], [5.535, 4.076, 20.989], [3.787, 1.633, 19.102], [9.007, 10.449, 24.629], [5.502, 10.45, 24.632], [5.499, 9.08, 23.16], [3.595, 5.362, 20.563], [3.749, 10.488, 22.676], [8.821, 3.376, 17.349], [0.254, 2.712, 22.87], [3.745, 6.49, 24.253], [2.002, 3.829, 23.156], [0.269, 0.027, 20.579], [0.254, 10.49, 22.672], [0.248, 7.964, 22.863], [5.506, 2.392, 24.679], [1.994, 7.642, 24.683], [9.382, 6.248, 17.8], [3.773, 4.112, 18.964], [9.311, 10.389, 17.126], [3.753, 1.243, 24.259], [7.142, 9.661, 18.807], [5.639, 9.301, 21.001], [6.065, 1.974, 14.388], [2.005, 2.392, 24.686], [5.5, 7.64, 24.681], [3.26, 4.882, 16.216], [7.621, 7.218, 19.697], [7.247, 6.492, 24.248], [0.494, 3.495, 15.27], [7.245, 5.238, 22.664], [5.56, 8.207, 19.205], [9.0, 9.08, 23.156], [0.254, 1.241, 24.26], [0.465, 4.099, 18.932], [8.563, 1.78, 15.151], [7.851, 5.089, 16.863], [7.256, 2.713, 22.866], [8.995, 7.642, 24.68], [6.316, 9.889, 16.228], [2.191, 3.956, 21.043], [1.998, 9.08, 23.156], [3.747, 7.963, 22.869], [3.954, 9.426, 19.154], [5.671, 2.204, 17.249], [1.999, 5.2, 24.63], [9.003, 2.393, 24.686], [5.599, 1.368, 20.756], [0.248, 6.494, 24.253], [7.446, 1.816, 19.021], [0.054, 5.235, 12.892], [5.897, 5.4, 12.895], [8.018, 6.837, 12.75], [4.72, 1.351, 11.586], [0.72, 0.776, 14.852], [1.315, 2.217, 12.595], [5.397, 7.636, 15.023], [0.981, 8.781, 10.038], [0.228, 8.89, 19.151], [6.345, 2.498, 12.479], [10.126, 7.67, 13.916], [2.674, 0.14, 13.811], [0.956, 4.862, 16.993], [1.889, 9.915, 17.418], [9.122, 1.414, 20.824], [6.153, 4.572, 15.877], [1.874, 2.617, 17.271], [8.895, 8.245, 18.357], [8.699, 4.183, 20.846], [10.003, 2.515, 13.848], [7.501, 1.038, 16.841], [3.42, 7.038, 15.608], [8.957, 9.393, 20.968], [4.554, 3.224, 15.635], [2.035, 9.345, 20.929], [1.628, 6.822, 17.455], [4.184, 7.54, 17.654]]}, "structure_after_r2SCAN": {"cell_angstrom": [10.5, 10.5, 30.0], "elements": "O Si O O O Si Si Si Si O O Si O O O O Si O O O O O O Si O Si O O O O O Si O O O O Si O O Si O O Si O Si Si O O O Si Si Si Si O Si Si O Si O O O Si Si O O O O O O O O O O Hf O O O Hf Hf Hf O O O Hf O O O O Hf Hf Hf Hf O Hf Hf O O O O O Hf Hf O O O Hf Hf Hf O O O O O O O Hf O O O O O O O Hf O O Hf Hf Hf O O Hf O O O O Hf O O O O O O Hf O O O O O O O O O O Pa O Pa Pa O O O O Pa O Pa Pa Pa O Pa O O O", "tags": "1001110111111100000110001101011101111010101110000101000111010000011100012222111221212111111121221122212122212222111211122112121221112211221122121111111111111111111111111111", "positions_angstrom": [[6.899, 0.049, 11.835], [4.524, 10.298, 5.977], [1.972, 4.996, 6.523], [3.01, 10.464, 9.735], [4.334, 4.747, 11.131], [10.615, 6.167, 14.182], [3.104, 3.962, 7.093], [8.981, 8.208, 13.264], [5.308, 10.208, 11.526], [7.964, 4.199, 12.855], [7.397, 5.53, 10.61], [1.174, 2.475, 10.934], [1.841, 10.024, 12.105], [7.584, 7.459, 16.911], [4.598, 0.019, 7.615], [3.506, 0.895, 5.314], [0.924, 6.164, 6.988], [7.426, 4.479, 6.37], [9.435, 8.549, 8.687], [9.207, 9.343, 12.14], [1.437, 6.182, 15.083], [1.912, 10.171, 6.918], [0.801, 6.593, 8.557], [9.848, 1.529, 6.321], [4.761, 3.768, 13.507], [0.445, 5.278, 11.228], [3.828, 8.836, 5.753], [8.894, 1.477, 12.384], [4.62, 3.964, 6.426], [1.965, 5.471, 10.735], [9.395, 5.572, 15.07], [0.033, 7.645, 9.507], [3.237, 8.404, 8.271], [2.965, 9.003, 14.847], [10.576, 3.71, 10.809], [4.581, 9.397, 12.671], [6.983, 8.358, 15.632], [7.57, 10.186, 7.57], [3.797, 1.485, 15.093], [2.565, 8.672, 6.797], [0.735, 1.046, 10.309], [9.697, 3.078, 6.728], [7.449, 5.626, 12.235], [8.178, 8.732, 14.563], [4.52, 5.21, 12.715], [2.15, 1.126, 6.197], [9.974, 0.565, 7.634], [9.91, 5.659, 6.604], [6.497, 2.114, 6.957], [3.092, 4.454, 10.147], [7.138, 0.727, 6.387], [8.506, 0.151, 11.526], [8.919, 4.444, 7.076], [8.658, 4.427, 8.694], [4.135, 9.626, 8.9], [7.326, 4.261, 9.625], [5.299, 9.494, 10.026], [1.637, 10.186, 10.522], [6.092, 4.233, 8.572], [2.562, 2.934, 10.282], [2.488, 2.455, 7.092], [8.942, 10.105, 8.452], [6.124, 3.7, 7.029], [1.508, 7.546, 6.314], [8.492, 1.073, 5.542], [7.106, 2.93, 10.545], [8.676, 0.208, 9.931], [10.11, 6.579, 10.69], [3.309, 4.565, 8.558], [6.03, 0.002, 5.441], [0.724, 1.404, 5.464], [3.522, 6.188, 13.456], [4.518, 2.86, 22.713], [6.268, 3.976, 22.994], [1.021, 5.386, 22.512], [6.261, 5.347, 24.463], [3.138, 6.914, 19.907], [8.073, 0.417, 20.472], [7.796, 5.59, 20.433], [8.021, 1.393, 24.104], [8.018, 10.637, 22.522], [7.539, 4.676, 18.63], [2.767, 10.597, 24.476], [6.196, 2.969, 19.17], [8.015, 8.11, 22.705], [6.012, 6.731, 20.117], [2.673, 1.46, 20.648], [0.968, 1.639, 18.732], [1.556, 1.069, 16.793], [4.531, 0.37, 20.479], [3.034, 8.433, 18.658], [2.856, 2.916, 19.258], [4.506, 5.387, 22.512], [9.951, 3.093, 19.257], [9.772, 3.975, 22.997], [9.765, 5.35, 24.464], [6.262, 4.237, 20.858], [4.535, 1.781, 19.015], [9.773, 10.598, 24.474], [6.268, 10.598, 24.477], [6.266, 9.228, 23.004], [4.34, 5.525, 20.398], [4.515, 10.636, 22.52], [9.687, 3.923, 17.338], [1.02, 2.86, 22.715], [4.512, 6.638, 24.098], [2.768, 3.978, 23.001], [1.052, 0.218, 20.425], [1.02, 10.638, 22.516], [1.014, 8.112, 22.708], [6.272, 2.54, 24.523], [2.76, 7.79, 24.527], [10.045, 6.544, 17.55], [4.55, 4.258, 18.768], [9.89, 10.46, 17.085], [4.519, 1.391, 24.104], [7.818, 9.812, 18.64], [6.403, 9.46, 20.831], [6.439, 1.957, 14.413], [2.771, 2.54, 24.531], [6.266, 7.788, 24.526], [3.67, 5.035, 16.019], [8.361, 7.331, 19.561], [8.013, 6.641, 24.093], [0.901, 3.587, 15.259], [8.011, 5.386, 22.508], [6.264, 8.291, 18.905], [9.766, 9.228, 23.0], [1.02, 1.389, 24.104], [1.211, 4.261, 18.889], [8.99, 2.034, 15.34], [8.24, 5.327, 16.774], [8.022, 2.861, 22.71], [9.762, 7.79, 24.524], [6.654, 9.815, 16.267], [2.983, 4.097, 20.886], [2.764, 9.228, 23.001], [4.514, 8.111, 22.714], [4.727, 9.563, 18.998], [6.263, 2.217, 17.146], [2.765, 5.348, 24.474], [9.769, 2.541, 24.53], [6.374, 1.545, 20.625], [1.014, 6.642, 24.097], [8.194, 1.959, 18.795], [0.277, 5.19, 12.857], [5.967, 5.899, 12.731], [8.252, 6.938, 12.638], [4.746, 1.228, 11.807], [1.067, 0.918, 14.758], [1.47, 2.267, 12.525], [5.762, 7.614, 14.945], [0.996, 8.803, 10.044], [1.024, 9.065, 19.043], [6.542, 2.486, 12.546], [10.437, 7.702, 13.713], [3.035, 0.21, 13.651], [1.251, 5.069, 16.962], [2.599, 10.162, 17.383], [9.853, 1.536, 20.663], [6.562, 4.59, 15.95], [2.68, 2.805, 17.118], [9.682, 8.451, 18.421], [9.43, 4.336, 20.692], [10.335, 2.592, 13.914], [7.961, 0.909, 16.813], [3.727, 7.154, 15.478], [9.682, 9.492, 20.686], [4.856, 3.297, 15.804], [2.818, 9.51, 20.78], [2.255, 7.034, 17.272], [4.766, 7.662, 17.532]]}, "run_times": ["melt and quench of 2 cells with the learned potential PET-MAD, 64 runs (172 atoms): 2,159 to 5,336 s each on 4 vCPUs (AMD EPYC, Intel Xeon).", "r²SCAN relaxation, 128 runs (172 atoms): 265 to 5,356 s each on 16 vCPUs (AMD EPYC, Intel Xeon).", "HSE06 single point, 4 runs (172 atoms): 489 to 1,378 s each on 16 vCPUs (AMD EPYC, Intel Xeon)."]}